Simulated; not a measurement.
{"formula": "Hf3Fe4Al", "space_group": "P4/mmm", "property": "relaxed structure and formation energy", "method": {"name": "r²SCAN", "program": "our DFT code", "known_error": "On magnetic metals in our tests, it missed measured formation enthalpies by 0.08 eV per atom and volumes by 2% on average. Its competing phases and elements may have used any of our builds. Put on one zero, their energies agreed within 0.13 meV per atom in nine of ten, but about one magnetic run in fifty ended in another state."}, "notes": ["A learned potential took the relaxation's first steps, and DFT finished it. No distortion of lower symmetry was looked for, except any that an order of spins or orbitals brings, so the crystal may be unstable against one.", "The values with spin–orbit coupling rest on a further run, with no atom moved and the spins started along c. All the others leave it out. In our tests on six compounds, our DFT code and VASP differed by 0.01 eV per atom on average in the coupling's effect on the formation energy.", "The hull is built from a list of measured and predicted phases of these elements, in the same method. Most of those were relaxed by a learned potential and then loosely by DFT, which in a few left the potential's cell as it was.", "In our tests the cohesive energies of 22 transition metals missed by 0.4 eV per atom on average, and a compound carries its elements' errors in proportion.", "The states at the Fermi level are averaged over about 0.1 eV.", "A label such as Hf1 counts that element's sites, in the structure's order.", "The formation energy is relative to hcp Hf, ferromagnetic bcc Fe and fcc Al.", "Our list of phases has no other structure of this formula, so none was compared.", "r²SCAN puts the magnetic metals Cr, Fe and Co too low in energy beside many of their compounds, so one that has been made can seem unstable, most of all where that element is among its competing phases. In our tests, the formation energies of CoSb, Co₂P, Zr₂Co, HfCo₂, FeGe, FeSi and Cr₃Si lay about 0.1 to 0.2 eV per atom above measured ones, but those of Pt's alloys with Cr or Fe (CrPt₃, FePt, FePt₃ and Fe₃Pt) lay about as far below.", "r²SCAN can give a metal moments that are too large, or that the real one lacks, and can choose the wrong order."], "structure": {"cell": {"a": 3.167, "c": 11.936}, "sites": [["Hf", "1a", 0, 0, 0], ["Hf", "2g", 0, 0, 0.2592], ["Fe", "2h", 0.5, 0.5, 0.1312], ["Fe", "2h", 0.5, 0.5, 0.3994], ["Al", "1b", 0, 0, 0.5]], "relaxed_in": "r²SCAN", "before_relaxation": {"source": "a calculated one from the Alexandria database", "space_group": "P4/mmm", "cell": {"a": 3.095, "c": 12.132}, "sites": [["Hf", "1a", 0, 0, 0], ["Hf", "2g", 0, 0, 0.2617], ["Fe", "2h", 0.5, 0.5, 0.1282], ["Fe", "2h", 0.5, 0.5, 0.3865], ["Al", "1b", 0, 0, 0.5]]}}, "values": {"formation_energy_eV_per_atom": -0.145, "energy_above_hull_meV_per_atom": 168, "cohesive_energy_eV_per_atom": 5.31, "band_gap_eV": 0.0, "states_at_fermi_level_per_eV_per_atom": 0.32, "unenhanced_sommerfeld_coefficient_mJ_per_K2_per_mol_of_atoms": 0.74, "density_g_per_cm3": 10.9, "volume_Å3_per_atom": 14.96, "magnetic_order": "antiferromagnetic", "kind_of_order_is_decided_in_this_method": true, "net_moment_μB_per_formula_unit": 0.0, "formation_energy_with_spin_orbit_eV_per_atom": -0.155, "band_gap_with_spin_orbit_eV": 0.0, "states_at_fermi_level_with_spin_orbit_per_eV_per_atom": 0.33, "dimensions_of_bonding": 3, "is_polar": false, "nearest_neighbours_Å": {"Fe–Fe": 2.4, "Fe–Al": 2.54, "Hf–Fe": 2.71}, "neighbours": {"Hf1": "8 Fe at 2.73 Å and 6 Hf (2 at 3.09 and 4 at 3.17 Å)", "Hf2": "8 Fe (4 at 2.71 and 4 at 2.80 Å), 1 Al at 2.87 Å and 5 Hf (1 at 3.09 and 4 at 3.17 Å)", "Fe1": "8 Hf (4 at 2.71 and 4 at 2.73 Å) and 6 Fe (1 at 3.13, 4 at 3.17 and 1 at 3.20 Å)", "Fe2": "6 Fe (1 at 2.40, 4 at 3.17 and 1 at 3.20 Å), 4 Al at 2.54 Å and 4 Hf at 2.80 Å", "Al": "8 Fe at 2.54 Å and 2 Hf at 2.87 Å"}, "shortest_distances_of_other_pairs_Å": {"Al–Al": 3.17}, "lowest_mixture_of_other_formulas": [{"formula": "HfFe2", "space_group": "Fd-3m", "share_of_atoms": 0.525, "formation_energy_eV_per_atom": -0.256, "structure_is_from": "the Materials Project"}, {"formula": "Hf2Fe3Al", "space_group": "P6_3/mmc", "share_of_atoms": 0.3, "formation_energy_eV_per_atom": -0.335, "structure_is_by_analogy": true}, {"formula": "Hf4Al3", "space_group": "P6/mmm", "share_of_atoms": 0.175, "formation_energy_eV_per_atom": -0.446, "structure_is_from": "the Materials Project"}], "energy_above_that_mixture_meV_per_atom": 168}, "run_times": {"relaxation_and_ground_state": ["The learned potential PET-OMat, first guess at the structure, which DFT may not use (8 atoms): 7 s on 4 vCPUs (AMD EPYC).", "Our DFT code, r²SCAN single point, 24 runs: from 10 s (8 atoms, 256 k-points, light settings) to 91 s (8 atoms, 726 k-points, spin-polarised) on 4 vCPUs (Intel Xeon), summing to 18 min.", "Our DFT code, r²SCAN single point, 9 runs (16 atoms, spin-polarised): from 15 s (128 k-points, light settings) to 63 s (484 k-points) on 16 vCPUs, summing to 3.6 min.", "Our DFT code, r²SCAN relaxation, 9 runs (spin-polarised): from 19 s (8 atoms, 324 k-points, 7 steps) to 1.9 min (16 atoms, 180 k-points, 8 steps) on 16 vCPUs, summing to 6.8 min.", "Our DFT code, r²SCAN relaxation (8 atoms, 324 k-points, 7 steps): 27 s on 4 vCPUs (Intel Xeon).", "Our DFT code, r²SCAN single point, 5 runs (spin-polarised, light settings): from 42 s to 83 s (both of those: 8 atoms, 256 k-points) on 4 vCPUs (Intel Xeon), summing to 5.1 min.", "Our DFT code, r²SCAN single point with band energies (16 atoms, 484 k-points, bands at 120 k-points, spin-polarised): 53 s on 16 vCPUs (Intel Xeon).", "Our DFT code, r²SCAN single point with density of states (16 atoms, 98 k-points, 784-point k-mesh for the density of states, spin-polarised): 28 s on 16 vCPUs (Intel Xeon).", "Our DFT code, r²SCAN+SOC single point with density of states (16 atoms, 98 k-points, 784-point k-mesh for the density of states): 2.4 min on 16 vCPUs (Intel Xeon).", "Together these used 5.4 vCPU-hours."]}}